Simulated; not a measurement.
{"formula": "NaTl3F6", "space_group": "Fm-3m", "property": "electric field gradients and quadrupole couplings", "method": {"name": "r²SCAN", "program": "dft", "known_error": "In our tests on 74 crystals, 83 quadrupole couplings of various elements lay typically 10% from the measured ones, and within 25% four times in five, though small ones can be far off."}, "notes": ["The gradients are for atoms at rest. Vzz is the tensor's principal value of largest size. A site's number counts its element's sites in the structure's order.", "Spin–orbit coupling is left out, which can move the gradients at and beside Tl. In our tests it moved some heavy elements' by next to nothing, and Bi's in Bi₂Se₃ by over half.", "The remaining notes are on the crystal's structure and ground state.", "The gap of a halide in r²SCAN is typically 25 to 35% too narrow, by our tests."], "values": {"sites": {"Na": {"Vzz_1e21_V_per_m2": 0.0}, "Tl1": {"Vzz_1e21_V_per_m2": 0.0}, "Tl2": {"Vzz_1e21_V_per_m2": 0.0}, "F": {"Vzz_1e21_V_per_m2": 8.13, "asymmetry": 0.0, "Vzz_axis": "along ⟨100⟩ (along its bonds to Na and Tl)"}}}, "structure": {"cell": {"a": 8.773}, "sites": [["Na", "4a", 0, 0, 0], ["Tl", "4b", 0.5, 0.5, 0.5], ["Tl", "8c", 0.25, 0.25, 0.25], ["F", "24e", 0.2537, 0, 0]], "relaxed_in": "r²SCAN", "starting_structure": "a calculated one from the Materials Project"}, "ground_state": {"method": "r²SCAN", "program": "dft", "energy_above_hull_meV_per_atom": 0, "magnetic_order": "none"}, "notes_on_the_results": {"notes": ["Among the atoms of F, Vzz lies along 3 different directions.", "By Löwdin's projections, F's p orbital along the axis of Vzz holds 1.80 electrons, and the two across it 1.92 each on average. These counts move charge from anions to cations, so they compare only between sites with like neighbours, and to about 0.03 electron. In our tests an imbalance of under 0.2 electron followed the gradient poorly."]}, "run_times": {"this_property": ["r²SCAN single point with electric field gradients (10 atoms, 6×6×6 k-mesh): 7 s on 4 vCPUs (Intel Xeon).", "r²SCAN single point (10 atoms, 6×6×6 k-mesh): 6 s on 4 vCPUs (Intel Xeon).", "Together these used 52 vCPU-seconds."]}}